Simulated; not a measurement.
{"formula": "AgAlSiSe4", "space_group": "I-4", "property": "band gap under pressure", "method": {"name": "r²SCAN+rVV10, from cells of slightly less and more volume with the shape and atoms relaxed, at 0 K", "program": "dft", "known_error": "In our tests of r²SCAN on nine mostly stiff crystals without moments, the gap's dE/d ln V was on average 1.0 eV from the measured one and its dE/dP 7 meV per GPa, though a soft crystal's error per GPa can be many times that."}, "notes": ["The remaining notes are on the crystal's structure and ground state.", "r²SCAN+rVV10 puts Cu's and Ag's filled d levels too high, so such a compound's gap is typically 0.6 to 1.1 eV too narrow, and can close."], "caution": "Some of these results are doubtful; see the notes after them.", "values": {"gap_slope_with_pressure_meV_per_GPa": 67.6, "gap_slope_with_log_volume_eV": -2.65, "least_direct_gap_slope_with_log_volume_eV": null, "hydrostatic_bulk_modulus_GPa": 39.2}, "structure": {"cell": {"a": 5.92, "c": 9.968}, "sites": [["Ag", "2a", 0, 0, 0], ["Al", "2b", 0, 0, 0.5], ["Si", "2c", 0, 0.5, 0.25], ["Se", "8g", 0.2218, 0.2445, 0.3605]], "relaxed_in": "r²SCAN+rVV10", "starting_structure": "a calculated one, made by putting other elements into a structure from the Materials Project or the Crystallography Open Database and relaxing it with the learned potential PET-OMat"}, "ground_state": {"method": "r²SCAN+rVV10", "program": "dft", "energy_above_hull_meV_per_atom": 6, "band_gap_eV": 2.56, "magnetic_order": "none"}, "notes_on_the_results": {"notes": ["With 2% less and more volume (steps of 0.02 in ln V), and the shape and atoms relaxed, the pressure changes by +0.82 and −0.75 GPa, which is a bulk modulus of 39.2 GPa. Each 1% of volume changes a by 0.42% and c by 0.15%.", "The r²SCAN+rVV10 gap changes by +50 meV when squeezed and by −56 meV when stretched, so dE/d ln V is −2.65 eV and dE/dP is 67.6 meV per GPa.", "The least direct gap changes by −7 meV when squeezed and by −34 meV when stretched. Those make no single slope. The squeezed side alone gives a dE/d ln V of 0.36 eV and the stretched side −1.71, and neither counts as a result."]}, "run_times": {"this_property": ["r²SCAN+rVV10 relaxation in a fixed cell, 5 runs (7 atoms, 245 k-points): from 8 s (1 step) to 20 s (4 steps) on 16 vCPUs (AMD EPYC), summing to 67 s.", "r²SCAN+rVV10 single point with band energies, 3 runs (7 atoms, 4×4×4 k-mesh, bands at 46 k-points): 15 to 17 s each on 4 vCPUs (AMD EPYC), summing to 48 s.", "Together these used 21 vCPU-minutes."]}}